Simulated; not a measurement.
{"material": "amorphous Al₆₈P₁₄Si₁₁B₇ oxide", "family": "silicate glasses and oxynitrides", "design": {"base": "Al", "second": "Si", "second_percent": 11, "third": "B", "third_percent": 7, "fourth": "P", "fourth_percent": 14, "nitrogen": 0}, "nominal_atomic_percent": {"Al": 25.23, "B": 2.6, "O": 62.89, "P": 5.19, "Si": 4.08}, "method": "One cell of this glass, which learned potentials quenched from the melt and DFT then relaxed. One cell's values scatter about the glass's. Springs kept the hot anions from pairing. So fast a quench leaves more disorder than a real glass has, and the composition may really crystallise or unmix. VASP then calculated the cells in r²SCAN+rVV10 at one k-point, without spin. A cell counts as relaxed if no force is over 0.15 eV/Å. A learned potential proposes how the ions follow a strain or a field, and directions in which it slides are pinned. That can leave one cell's modulus a fifth too high. The moduli are Voigt's averages, an upper bound. Neighbours are counted within 1.32 times the cation's usual distance to its three nearest anions, and their means are over the cations. The mean bond length averages each kind of bond's median. The formation energy is from the elements' crystals and molecules, whose runs had their own cutoff and k-meshes, with no correction. The electrons' responses are plain r²SCAN's. The spectrum is of independent electrons on a finer mesh, with the empty bands raised by HSE06's shift. Tauc's line is fitted where α is 30,000 to 200,000 per cm, and no gap is given where it ends well below the cells' lowest transitions. The index is at 633 nm, from ε∞ in a finite field, with that spectrum's dispersion.", "check_against_measurements": {"summary": "Against measurements on dense films and bulk glasses of oxides and oxynitrides, this method's mean error, and its root-mean-square error in a change, were: density 1% low and 5% (45 cases); Young's modulus 18% low and 21% (29 cases); index 1% high and 3% (34 cases); dielectric constant κ 3% low and 37% (76 cases); Tauc gap 13% low and 23% (31 cases, and 1 with no value). Over amorphous materials of all sorts, they were 1% high and 2% for 50 bond lengths, and 1% high and 13% for 53 coordination numbers. No formation energy or thermal conductivity was compared.", "properties": {"density": {"bar": "met", "least_change_taken_as_resolved": "12%"}, "Young's modulus": {"bar": "missed, with an error in a change of 21% (23% among films), against a bar of 11% and 64% for predicting no change", "least_change_taken_as_resolved": "26%"}, "refractive index": {"bar": "missed, with an error in a change of 4.1% among films, against a bar of 3.5% and 19% for predicting no change", "least_change_taken_as_resolved": "7%"}, "dielectric constant κ": {"bar": "missed, with an error in a change of 37% (45% among films), against a bar of 15% and 90% for predicting no change", "least_change_taken_as_resolved": "57%"}, "Tauc gap": {"bar": "missed, with an error in a change of 23%, against a bar of 9% and 39% for predicting no change", "least_change_taken_as_resolved": "26%"}, "mean bond length": {"bar": "missed, with an error in a change of 2.7% among films, against a bar of 2% and 22% for predicting no change", "least_change_taken_as_resolved": "4%"}, "mean coordination number": {"bar": "missed, with an error in a change of 13% (15% among films), against a bar of 10% and 69% for predicting no change", "least_change_taken_as_resolved": "17%"}}}, "atoms_in_the_cell": {"Al": 26, "B": 2, "O": 65, "P": 6, "Si": 4}, "density_g_per_cm3": 2.774, "youngs_modulus_gpa": 96.369, "mean_coordination": 4.289, "mean_bond_length_angstrom": 1.734, "formation_energy_ev_per_atom": -3.003, "static_dielectric_constant": 6.428, "refractive_index": 1.582, "tauc_gap_ev": 6.265, "bulk_modulus_gpa": 68.134, "shear_modulus_gpa": 38.112, "electronic_dielectric_constant": 2.472, "hse06_gap_between_levels_at_gamma_ev": 6.038, "failures": [], "structure_from_the_learned_potential": {"cubic_cell_side_angstrom": 10.737, "positions_angstrom": {"Al": [[7.379, 7.529, 1.56], [5.151, 7.563, 0.063], [1.377, 8.312, 4.517], [0.449, 3.996, 2.663], [2.48, 10.172, 2.79], [4.401, 7.399, 5.185], [5.229, 7.504, 7.695], [5.971, 5.059, 8.649], [0.317, 0.095, 0.833], [10.397, 3.091, 9.985], [0.203, 4.684, 7.387], [4.902, 5.753, 2.598], [7.177, 8.923, 9.189], [0.521, 6.272, 9.521], [8.064, 4.033, 6.627], [2.253, 2.088, 0.537], [4.821, 0.463, 0.831], [2.131, 7.663, 1.275], [6.114, 1.367, 6.785], [1.477, 0.661, 5.588], [7.028, 6.311, 5.12], [2.434, 9.429, 10.058], [4.96, 3.632, 0.505], [6.851, 2.354, 9.074], [5.106, 4.292, 5.64], [4.466, 10.529, 8.42]], "B": [[5.112, 9.72, 3.42], [3.951, 1.574, 5.894]], "O": [[0.937, 10.653, 9.657], [5.417, 4.245, 2.02], [6.756, 8.397, 0.076], [5.039, 2.472, 5.789], [5.724, 1.115, 8.568], [3.977, 10.5, 10.198], [3.498, 8.101, 0.171], [6.626, 0.458, 0.673], [1.922, 10.115, 4.482], [2.912, 9.479, 8.292], [8.508, 0.974, 3.683], [1.515, 6.186, 0.371], [7.092, 0.307, 5.844], [4.521, 8.853, 4.234], [6.031, 3.72, 9.808], [6.898, 4.498, 5.359], [5.426, 6.63, 9.271], [8.628, 9.274, 4.593], [7.948, 10.435, 9.359], [4.135, 2.091, 0.747], [10.249, 2.614, 3.089], [9.18, 4.139, 10.697], [1.63, 5.128, 6.461], [10.432, 7.749, 3.972], [2.101, 8.429, 2.838], [0.606, 4.441, 9.149], [8.54, 6.41, 6.028], [5.009, 5.007, 7.231], [2.269, 1.951, 9.38], [1.152, 4.793, 4.037], [8.148, 1.958, 10.178], [10.691, 0.146, 2.698], [7.881, 5.902, 1.128], [1.242, 8.438, 6.291], [1.655, 7.428, 8.792], [10.612, 1.092, 5.019], [4.359, 0.478, 6.663], [10.214, 6.254, 7.96], [5.264, 6.06, 4.297], [6.424, 10.105, 3.438], [5.627, 7.111, 1.739], [10.147, 5.215, 1.967], [4.321, 10.345, 2.419], [7.697, 5.21, 8.08], [7.257, 2.657, 7.398], [8.082, 7.827, 8.29], [2.577, 6.741, 4.742], [9.745, 3.819, 6.565], [1.435, 0.673, 7.324], [9.836, 6.569, 10.568], [3.2, 6.047, 2.08], [7.845, 7.061, 3.676], [3.652, 7.558, 6.885], [1.877, 3.739, 1.523], [0.394, 2.02, 0.457], [8.788, 8.51, 2.14], [9.207, 0.066, 0.705], [2.101, 0.549, 1.468], [2.793, 1.763, 5.29], [3.661, 4.622, 10.575], [10.543, 1.948, 8.633], [1.18, 9.04, 0.579], [6.008, 7.41, 6.135], [3.463, 4.417, 4.91], [5.598, 9.106, 8.379]], "P": [[2.197, 5.231, 5.048], [8.003, 0.496, 10.666], [9.012, 8.121, 3.612], [9.274, 5.459, 0.718], [1.111, 1.153, 8.72], [10.058, 1.192, 3.603]], "Si": [[2.593, 5.093, 0.905], [7.61, 10.558, 4.448], [8.656, 6.535, 7.61], [2.235, 8.191, 7.501]]}}, "structure_relaxed_by_dft": {"cubic_cell_side_angstrom": 10.726, "positions_angstrom": {"Al": [[7.37, 7.534, 1.574], [5.145, 7.563, 0.072], [1.375, 8.3, 4.505], [0.443, 3.993, 2.652], [2.486, 10.15, 2.783], [4.392, 7.391, 5.183], [5.226, 7.495, 7.691], [5.964, 5.053, 8.649], [0.315, 0.089, 0.833], [10.37, 3.082, 9.984], [0.204, 4.665, 7.384], [4.9, 5.75, 2.598], [7.172, 8.917, 9.181], [0.521, 6.266, 9.511], [8.051, 4.025, 6.617], [2.247, 2.081, 0.539], [4.823, 0.462, 0.832], [2.118, 7.654, 1.268], [6.1, 1.362, 6.78], [1.469, 0.652, 5.585], [7.017, 6.313, 5.109], [2.433, 9.426, 10.054], [4.96, 3.622, 0.502], [6.851, 2.347, 9.065], [5.101, 4.287, 5.635], [4.459, 10.518, 8.418]], "B": [[5.111, 9.7, 3.413], [3.935, 1.58, 5.885]], "O": [[0.94, 10.644, 9.646], [5.426, 4.251, 2.007], [6.75, 8.396, 0.082], [5.035, 2.471, 5.781], [5.721, 1.11, 8.563], [3.976, 10.491, 10.191], [3.489, 8.089, 0.167], [6.624, 0.468, 0.662], [1.918, 10.107, 4.471], [2.911, 9.471, 8.288], [8.497, 0.977, 3.676], [1.514, 6.176, 0.364], [7.074, 0.301, 5.836], [4.512, 8.845, 4.236], [6.031, 3.712, 9.798], [6.891, 4.502, 5.355], [5.429, 6.628, 9.271], [8.632, 9.266, 4.587], [7.952, 10.424, 9.351], [4.13, 2.087, 0.753], [10.253, 2.604, 3.094], [9.155, 4.145, 10.675], [1.617, 5.113, 6.444], [10.423, 7.729, 3.971], [2.101, 8.407, 2.832], [0.6, 4.431, 9.147], [8.532, 6.425, 6.012], [5.008, 5.005, 7.228], [2.271, 1.95, 9.373], [1.161, 4.786, 4.019], [8.158, 1.955, 10.161], [10.67, 0.139, 2.698], [7.871, 5.913, 1.121], [1.241, 8.435, 6.28], [1.642, 7.427, 8.789], [10.592, 1.076, 5.018], [4.344, 0.485, 6.665], [10.211, 6.241, 7.944], [5.259, 6.058, 4.293], [6.429, 10.078, 3.423], [5.619, 7.117, 1.748], [10.129, 5.206, 1.954], [4.322, 10.328, 2.406], [7.688, 5.211, 8.065], [7.243, 2.655, 7.389], [8.086, 7.824, 8.288], [2.572, 6.728, 4.743], [9.73, 3.815, 6.556], [1.435, 0.68, 7.319], [9.824, 6.563, 10.549], [3.201, 6.035, 2.078], [7.83, 7.066, 3.664], [3.646, 7.545, 6.884], [1.871, 3.73, 1.517], [0.384, 2.014, 0.461], [8.796, 8.501, 2.137], [9.198, 0.062, 0.706], [2.097, 0.546, 1.474], [2.774, 1.771, 5.281], [3.662, 4.611, 10.559], [10.534, 1.947, 8.629], [1.168, 9.034, 0.577], [6.001, 7.407, 6.132], [3.46, 4.412, 4.912], [5.594, 9.098, 8.372]], "P": [[2.193, 5.221, 5.038], [8.003, 0.496, 10.654], [9.011, 8.113, 3.608], [9.255, 5.459, 0.711], [1.113, 1.156, 8.712], [10.047, 1.187, 3.6]], "Si": [[2.592, 5.084, 0.9], [7.603, 10.544, 4.44], [8.654, 6.534, 7.595], [2.23, 8.184, 7.496]]}}, "run_times": ["melt and quench on the learned potential PET-MAD-S 1.6 (with VASP's single points, to correct its pressure), 6 runs (97 to 103 atoms): 6,734 to 9,221 s each on 4 vCPUs (AMD EPYC).", "r²SCAN+rVV10 relaxation in VASP, 6 runs (97 to 103 atoms): 268 to 539 s each on 16 vCPUs (AMD EPYC).", "r²SCAN response to a field in VASP, 4 runs (97 to 103 atoms): 536 to 1,740 s each on 16 vCPUs (AMD EPYC, Intel Xeon).", "r²SCAN+rVV10 force constants in VASP, 4 runs (97 to 103 atoms): 376 to 619 s each on 16 vCPUs (AMD EPYC, Intel Xeon).", "r²SCAN+rVV10 elastic constants in VASP, 6 runs (97 to 103 atoms): 631 to 870 s each on 16 vCPUs (AMD EPYC, Intel Xeon).", "HSE06 levels in VASP, 4 runs (97 to 103 atoms): 114 to 129 s each on 16 vCPUs (AMD EPYC, Intel Xeon).", "r²SCAN optical spectrum in VASP, 4 runs (97 to 103 atoms): 539 to 1,011 s each on 16 vCPUs (AMD EPYC)."]}